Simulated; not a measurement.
{"step": "SiH2Br2* → SiH2Br* + Br*", "face": "tetragonal WSi₂(112)", "about": "Part of a network of reactions for the thermal atomic layer deposition of WSi2 on itself. The slab was cut from the crystal at rev-vdW-DF2's lattice (a = 3.226, c = 7.858 Å), and is 8.4 Å thick, with its lowest 57% of atoms held and Si outermost. In rev-vdW-DF2 it had the lowest surface energy of 19 endings of 9 low-index faces that aren't polar, each in its smallest cell, at chemical potentials midway between those of the film's equilibria with its two neighbouring solids. In rev-vdW-DF2's tests of this slab with Cl, CO and an adatom, a finer k-mesh than the energies' moved an energy of adsorption by up to 0.005 eV (0.3%), a wider cell (where the site was the same) by 0.04 eV (2.4%), and more held layers by 0.09 eV (5.5%), where the percentages are of those energies' mean size. Its outer atoms shift off their symmetric places, in patterns that lie within 0.02 eV a cell of one another. The film is taken to be this form of the crystal, though it may grow in another, or be amorphous.", "method": "Plane-wave PAW DFT in our DFT code. rev-vdW-DF2 made the structures and vibrations, from starts that learned potentials proposed, and r²SCAN+rVV10, optB88-vdW and RPBE are single points on those structures. optB88-vdW is close kin to rev-vdW-DF2, so their agreement shows little, and RPBE has no dispersion, so it binds large fragments too weakly. A star marks what is adsorbed. Each fragment is alone in its cell on a clean face, where a film that grows is crowded and rough. Energies are electronic, with no zero-point energy unless they say so. The slab is W24Si60, with its lowest 48 atoms held, in a cell of 1.24 nm² by 27.5 Å, with a dipole correction. Its k-mesh is 2×2 shifted for structures and 3×3 for energies, which are extrapolated from a Gaussian smearing of 0.2 eV. Each energy had a search for lower electronic states. rev-vdW-DF2's also tested for a magnet, and the other methods have spin only where it found one. Wavenumbers are with the slab held still, so by the reduced mass the stretch of a bond to one of its atoms is too low, by up to about half where that atom is much the lighter. Reactants and products are each at their lowest found, and apart, from runs that aren't among those timed here. For a metal complex that any cycle doses, a whole silane, H2, O2, O3 and N2O, that is only among the forms in which it lands from the gas. Free molecules and solids were relaxed in rev-vdW-DF2 too, in cells and meshes of their own, and each method has one cutoff for them and the slab. Atoms count as bonded within 1.22 times the sum of their covalent radii plus 0.1 Å, and hollows of different stacking aren't told apart.", "search": "The learned potential PET-MAD began 18 scans and 40 guesses with the bonds half made, and refined the lowest, which it also tried at 24 other places. Another learned potential climbed from 32 copies of the lowest tops. DFT tried 4 of the lowest paths, and a lower one may exist. Moves between sites and conformers are taken to be faster than the step. One calculator jumped between all these structures, which is the likely cause of any warning on its trajectory's energy.", "known_errors": ["Against 15 barriers of small molecules on Ru, Rh, Ir and NiAl, derived from measurements (three are those of functionals that match molecular beams, one of them RPBE), the mean absolute error was 0.41 eV (46% of the mean size) in rev-vdW-DF2, 0.50 (55%) in r²SCAN+rVV10, 0.35 (39%) in optB88-vdW and 0.16 (18%) in RPBE. On average rev-vdW-DF2 put the 7 from the gas 0.56 eV (77%) too low, the 5 splittings on the surface 0.29 eV (31%) too low and the 3 recombinations 0.28 eV (22%) too high. In rev-vdW-DF2, 29 differences between them of over 0.2 eV (0.87 on average) were 58% off, and 86% had the right sign. So rev-vdW-DF2 missed our pass mark (0.2 eV and 25%, with differences under 50% off and 85% right in sign). RPBE met it. Trends between faces are barely tested. No measured case had a halogen, a precursor or a large ligand, or was on Mo or a silicide.", "A random 162 steps were searched again on PET-MAD alone, about three times as hard and from another seed. In rev-vdW-DF2 its top was over 0.1 eV lower (about 14% of a typical barrier) in 24, and that much higher in 11. Only 10 of the lower ones were converged saddles that lead to the products, and those were at most 0.5 eV lower.", "As a test of the program alone, VASP made r²SCAN+rVV10 single points on the same structures for 1099 steps of smaller fragments without spin. Its barriers differed from our DFT code's by a mean 0.004 eV (0.6% of their mean size), and by at most 0.03."], "outcome": "The top is a saddle that was converged on DFT's forces, with a negative curvature along its mode. DFT relaxations from its two sides gave the structures before and after it. Those could stop at 0.05 eV/Å, so either may be a shelf and no true minimum.", "top_above_the_reactants_eV": {"rev-vdW-DF2": 0.17, "r²SCAN+rVV10": 0.2, "optB88-vdW": 0.23, "RPBE": 0.25, "range": "0.08 eV, 38% of their mean size (0.06 eV without RPBE)"}, "top_above_the_free_molecule_eV": {"rev-vdW-DF2": -0.3, "r²SCAN+rVV10": -0.28, "optB88-vdW": -0.31, "RPBE": 0.44, "range": "0.75 eV, 226% of their mean size (0.03 eV without RPBE)", "signs": "differ, but only by RPBE's"}, "reaction_energy_eV": {"rev-vdW-DF2": -1.35, "r²SCAN+rVV10": -1.5, "optB88-vdW": -1.35, "RPBE": -1.35, "range": "0.15 eV, 11% of their mean size (0.15 eV without RPBE)", "signs": "agree"}, "rates": {"about": "By transition-state theory, at kT/h over the highest in free energy of the top and the two sides, with no tunnelling, diffusion or count of equivalent paths. Where two fragments meet, a constant is per site, and is to be multiplied by both coverages. The adsorbate's atoms vibrate harmonically on a rigid slab, with imaginary modes and those under 50 cm⁻¹ raised to that, which understates the entropy of what is loosely bound.", "°C": [200, 300, 400], "forward": {"rev-vdW-DF2_zero_point_change_to_the_top_eV": -0.03, "rev-vdW-DF2_prefactor_over_the_top_at_300_°C_per_s": "1.1e+12", "log10_rate_constant_per_s": {"rev-vdW-DF2": [10.6, 10.8, 11.0], "r²SCAN+rVV10": [10.2, 10.5, 10.7], "optB88-vdW": [9.8, 10.2, 10.5], "RPBE": [9.7, 10.1, 10.4], "range": [0.9, 0.7, 0.6], "range_without_RPBE": [0.8, 0.6, 0.5]}}, "backward": {"rev-vdW-DF2_zero_point_change_to_the_top_eV": -0.01, "rev-vdW-DF2_prefactor_over_the_top_at_300_°C_per_s": "1.2e+12", "log10_rate_constant_per_s": {"rev-vdW-DF2": [-4.0, -1.2, 0.8], "r²SCAN+rVV10": [-5.9, -2.8, -0.5], "optB88-vdW": [-4.7, -1.8, 0.3], "RPBE": [-4.8, -1.8, 0.2], "range": [1.9, 1.6, 1.3], "range_without_RPBE": [1.9, 1.6, 1.3]}}, "from_the_gas": {"about": "Of an ideal gas that is trapped at every collision, and then either leaves or takes this step, on 15 sites a nm².", "collisions_per_site_and_s_at_10_Pa": [5900.0, 5300.0, 4900.0], "log10_chance_per_collision": {"rev-vdW-DF2": [-1.4, -1.8, -2.1], "r²SCAN+rVV10": [-1.6, -2.0, -2.2], "optB88-vdW": [-1.4, -1.8, -2.0], "RPBE": [-9.3, -8.3, -7.6], "range": [7.9, 6.5, 5.6], "range_without_RPBE": [0.2, 0.2, 0.2]}}}, "in_rev-vdW-DF2": {"apart": {"SiH2Br2*": "no bond to the slab", "Br*": "Br to 1 Si", "SiH2Br*": "Si to 1 Si"}, "along_the_path": {"before": {"eV_against_the_top_on_the_structures_mesh": -0.13, "parting_Si2–Br5_Å": 2.25, "bonded": "no bond to the slab"}, "top": {"eV_against_the_top_on_the_structures_mesh": 0.0, "parting_Si2–Br5_Å": 2.4, "bonded": "Br to 1 Si"}, "after": {"eV_against_the_top_on_the_structures_mesh": -1.51, "parting_Si2–Br5_Å": 4.6, "bonded": "Si to 1 Si; Br to 1 Si"}}, "at_the_top": {"bonds_to_the_slab_Å": {"Br5–Si(s)": [2.68]}, "own_bonds_Å": {"Br1–Si2": 2.23, "Si2–H3": 1.48, "Si2–H4": 1.49, "Si2–Br5": 2.4}, "bader_charge_e": -0.1, "bader_charges_e": {"Br1": -0.66, "Si2": 2.36, "H3": -0.62, "H4": -0.61, "Br5": -0.57}, "work_function_eV": {"clean": 4.63, "with_it": 4.7}, "largest_move_of_a_slab_atom_Å": 0.11, "wavenumbers_cm-1": "93i 18 31 42 63 105 168 208 406 598 659 682 689 2049 2174", "structure_Å": "Br1 0.00 0.00 4.23; Si2 -0.02 -1.14 2.32; H3 -1.30 -1.89 2.25; H4 0.87 -0.42 1.36; Br5 1.41 -3.04 2.62; Si(s) 1.67 -3.17 -0.04"}}, "notes": ["SiH2Br2* is taken as it lands from the gas, with no full bond from its Si to the slab. A form with one may be much lower, and may be the one in which it lands on another face.", "In RPBE the reactant lies above the free molecule at this structure, so that method's rates here mean little."], "run_times": ["a search for a fragment's poses with the learned potential PET-MAD (89 atoms): 363 s on 16 vCPUs (AMD EPYC).", "a search for a step's saddles with the learned potential PET-MAD (89 atoms): 1,217 s on 16 vCPUs (AMD EPYC).", "rev-vdW-DF2 search for a saddle and its ends in our DFT code, with the learned potential PET-MAD choosing the steps, 2 runs (89 atoms): 596 to 1,411 s each on 16 vCPUs (AMD EPYC, Intel Xeon).", "rev-vdW-DF2 relaxation of a slab in our DFT code (84 atoms): 26 s on 16 vCPUs (AMD EPYC).", "rev-vdW-DF2 single point on a slab in our DFT code, with a search for lower electronic states, 3 runs (84 to 89 atoms): 15 to 298 s each on 16 vCPUs (AMD EPYC).", "r²SCAN+rVV10 single point on a slab in our DFT code, with a search for lower electronic states, 2 runs (84 to 89 atoms): 90 to 214 s each on 16 vCPUs (AMD EPYC, Intel Xeon).", "optB88-vdW single point on a slab in our DFT code, with a search for lower electronic states, 2 runs (84 to 89 atoms): 30 to 57 s each on 16 vCPUs (AMD EPYC, Intel Xeon).", "RPBE single point on a slab in our DFT code, with a search for lower electronic states, 2 runs (84 to 89 atoms): 39 to 82 s each on 16 vCPUs (Intel Xeon).", "searches for saddles and their ends with a learned potential, and not DFT (89 atoms): 13 s on one shared H100.", "rev-vdW-DF2 force constants of an adsorbate by finite differences in our DFT code (89 atoms): 1,470 s on 16 vCPUs (Intel Xeon)."]}